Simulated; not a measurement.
{"formula": "LaTi2Sn", "space_group": "Cmcm", "property": "magnetic moments under pressure", "method": {"name": "r²SCAN, from cells of slightly less and more volume with the shape and atoms relaxed, at 0 K", "program": "dft", "known_error": "In our tests of r²SCAN on three strongly magnetic metals, the net moment's fall with pressure was within 12% of the measured one in two of them, but three times too small in YFe₂, and in 29 crystals whose d ln m/d ln V was 1 or more, another meta-GGA found no magnetic order in half, and typically differed by a factor of two in the rest."}, "notes": ["The values leave out spin–orbit coupling.", "The remaining notes are on the crystal's structure and ground state.", "r²SCAN can give a metal moments that are too large, or that the real one lacks, and can choose the wrong order."], "caution": "The crystal's structure or ground state is in some doubt; see the notes after the results.", "structure": {"cell": {"a": 4.349, "b": 20.939, "c": 4.327}, "sites": [["La", "4c", 0, 0.19, 0.25], ["Ti", "4c", 0, 0.5438, 0.25], ["Ti", "4c", 0, 0.9574, 0.25], ["Sn", "4c", 0, 0.3615, 0.25]], "relaxed_in": "r²SCAN", "starting_structure": "a guess, made by putting other elements into a known structure and scaling its cell"}, "values": {"log_moment_slope_with_log_volume": 2.44, "hydrostatic_bulk_modulus_GPa": 72.1}, "ground_state": {"method": "r²SCAN", "program": "dft", "energy_above_hull_meV_per_atom": 59, "magnetic_order": "ferromagnetic", "kind_of_order_is_decided_in_this_method": false}, "notes_on_the_results": {"notes": ["With 2% less and more volume (steps of 0.02 in ln V), and the shape and atoms relaxed, in the same magnetic order, the pressure changes by +1.50 and −1.38 GPa, which is a bulk modulus of 72.1 GPa. Each 1% of volume changes a by 0.36%, b by 0.31% and c by 0.33%.", "The integral of the spin density's size, which is 0.28 μB per atom, changes by −4.52% when squeezed and by +5.26% when stretched, so d ln m/d ln V is 2.44. The net moment changes by −0.006 and +0.003 μB per formula unit.", "The remaining notes are on the crystal's structure and ground state.", "The crystal's relaxation moved far from the starting structure.", "The magnetic order is undecided, since the lowest states are too close to rank with confidence."]}, "run_times": {"this_property": ["r²SCAN relaxation in a fixed cell, 8 runs (8 atoms, 480 k-points, spin-polarised): from 30 s (1 step) to 69 s (4 steps) on 16 vCPUs (Intel Xeon), summing to 6.1 min."]}}